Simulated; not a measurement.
{"formula": "Ba3SrPtBi2", "space_group": "Immm", "property": "relaxed structure and formation energy", "method": {"name": "r²SCAN+rVV10", "program": "dft"}, "notes": ["A learned potential took the relaxation's first steps, and DFT finished it. No distortion of lower symmetry was looked for, except any that an order of spins or orbitals brings, so the crystal may be unstable against one.", "The values with spin–orbit coupling rest on a further run, with no atom moved. All the others leave it out. In our tests on four compounds of Pb, formation energies lay 0.12 eV per atom below measured enthalpies on average without the coupling, and 0.03 below with it.", "The hull is built from a list of measured and predicted phases of these elements, in the same method. Most of those were relaxed by a learned potential and then loosely by DFT, which in a few left the potential's cell as it was.", "In our tests the cohesive energies of 22 transition metals missed by 0.4 eV per atom on average, and a compound carries its elements' errors in proportion.", "Without spin–orbit coupling, which lowers free atoms of Tl, Pb, Bi and Po, the cohesive energy is too high.", "A label such as Ba1 counts that element's sites, in the structure's order.", "The formation energy is relative to bcc Ba, fcc Sr (ferromagnetic in r²SCAN+rVV10, unlike the real metal; the moments lower that metal by about 8 meV per Sr atom), fcc Pt and rhombohedral Bi.", "Our list of phases has no other structure of this formula, so none was compared.", "Its two gaps alone don't show whether spin–orbit coupling has inverted the bands.", "Without spin–orbit coupling, the gap in r²SCAN+rVV10 of a compound of Pb, Bi or Po can be far wider than the real one, as it is in PbTe and Bi₂Te₃.", "With spin–orbit coupling a gap in r²SCAN+rVV10 is usually too narrow, unless the bands are inverted, so it needn't be nearer the real one than the gap without."], "caution": "Some of these results are doubtful; see the notes after them.", "structure": {"cell": {"a": 5.636, "b": 5.694, "c": 18.309}, "sites": [["Ba", "2a", 0, 0, 0], ["Ba", "4j", 0.5, 0, 0.3232], ["Sr", "2c", 0.5, 0.5, 0], ["Pt", "2d", 0.5, 0, 0.5], ["Bi", "4j", 0.5, 0, 0.1319]], "relaxed_in": "r²SCAN+rVV10", "before_relaxation": {"source": "a calculated one from the Alexandria database", "space_group": "Immm", "cell": {"a": 5.712, "b": 5.835, "c": 18.505}, "sites": [["Ba", "2a", 0, 0, 0], ["Ba", "4j", 0.5, 0, 0.3228], ["Sr", "2c", 0.5, 0.5, 0], ["Pt", "2d", 0.5, 0, 0.5], ["Bi", "4j", 0.5, 0, 0.132]]}}, "values": {"formation_energy_eV_per_atom": -0.988, "energy_above_hull_meV_per_atom": 103, "cohesive_energy_eV_per_atom": 3.82, "band_gap_eV": 0.55, "gap_is_direct": false, "least_direct_gap_eV": 0.87, "density_g_per_cm3": 6.29, "volume_Å3_per_atom": 41.97, "magnetic_order": "none", "formation_energy_with_spin_orbit_eV_per_atom": -0.95, "band_gap_with_spin_orbit_eV": 0.05, "least_direct_gap_with_spin_orbit_eV": 0.56, "dimensions_of_bonding": 3, "is_polar": false, "nearest_neighbours_Å": {"Sr–Pt": 2.82, "Ba–Pt": 2.85, "Ba–Bi": 3.5}, "neighbours": {"Ba1": "2 Pt at 2.85 Å (180° apart) and 4 Bi at 3.71 Å", "Ba2": "1 Pt at 3.24 Å and 5 Bi (1 at 3.50 and 4 at 4.09 Å)", "Sr": "2 Pt at 2.82 Å (180° apart) and 4 Bi at 3.73 Å", "Pt": "2 Sr at 2.82 Å and 4 Ba (2 at 2.85 and 2 at 3.24 Å)", "Bi": "7 Ba (1 at 3.50, 2 at 3.71 and 4 at 4.09 Å) and 2 Sr at 3.73 Å"}, "lowest_mixture_of_other_formulas": [{"formula": "Ba5Bi3", "space_group": "P6_3/mcm", "share_of_atoms": 0.686, "formation_energy_eV_per_atom": -1.155, "structure_is_from": "the Materials Project"}, {"formula": "Sr2Pt3", "space_group": "Cmce", "share_of_atoms": 0.238, "formation_energy_eV_per_atom": -0.904, "structure_is_from": "OQMD"}, {"formula": "Sr5Bi3", "space_group": "P6_3/mcm", "share_of_atoms": 0.076, "formation_energy_eV_per_atom": -1.096, "structure_is_from": "the Materials Project"}], "energy_above_that_mixture_meV_per_atom": 103}, "notes_on_the_results": {"notes": ["With a gap as narrow as this crystal's, r²SCAN+rVV10 can put the wrong valley lowest, as it does in Ge.", "No moments survive from a start with parallel spins.", "The band gap is indirect, from a point near k = (0.23, 0.02, 0.8) to the zone-boundary point k = (0.5, 0.5, 0.5). The least direct gap lies at the zone-boundary point k = (0.5, 0.5, 0.5). Here k is in the reciprocal axes of the conventional cell."], "on_the_method": {"known_error": "On compounds with a large volume per atom in our tests, it missed measured formation enthalpies by 0.06 eV per atom and volumes by 1.7% on average. Its competing phases and elements may have used any of our builds. Put on one zero, their energies agreed within 0.13 meV per atom in nine of ten, but about one magnetic run in fifty ended in another state."}}, "run_times": {"relaxation_and_ground_state": ["The learned potential PET-MAD, first guess at the structure, which DFT may not use (7 atoms): 11 s on 4 vCPUs (Intel Xeon).", "r²SCAN+rVV10 single point, 3 runs (7 atoms): from 11 s (36 k-points) to 18 s (192 k-points) on 4 vCPUs (Intel Xeon), summing to 42 s.", "r²SCAN+rVV10 relaxation (7 atoms, 64 k-points, 6 steps): 23 s on 4 vCPUs (Intel Xeon).", "r²SCAN+rVV10 relaxation (7 atoms, 147 k-points, 4 steps): 11 s on 16 vCPUs (Intel Xeon).", "r²SCAN+rVV10 single point with band energies (7 atoms, 72 k-points, bands at 95 k-points): 15 s on 16 vCPUs (Intel Xeon).", "r²SCAN+rVV10 single point with band energies, 2 runs (7 atoms, 72 k-points): 13 s (bands at 15 k-points) and 21 s (bands at 47 k-points) on 4 vCPUs (Intel Xeon).", "r²SCAN+rVV10+SOC single point with band energies, 2 runs (7 atoms, 36 k-points): 9 s (bands at 12 k-points) and 22 s (with a search for the band edges over many further k-points) on 16 vCPUs (Intel Xeon).", "Together these used 23 vCPU-minutes."]}}